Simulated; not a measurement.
{"formula": "SmCuO2", "space_group": "R-3m", "property": "surface energy and band edges", "of": {"face": "(0 1 -1 5)", "termination": "half a plane of Cu, with SmO2 at 1.16 Å beneath it as cut"}, "method": {"name": "r²SCAN on a slab, with HSE06 for the band edges that are marked so", "program": "our DFT code", "known_error": "In our tests on ten faces, ionisation energies were on average 0.4 eV off in HSE06 and 0.8 in r²SCAN, and up to 1.1 and 1.7 too low (MgO), and seven faces' affinities 0.3 and 0.4 eV off on average, and up to 0.9 and 1.2; the surface energy is untested."}, "notes": ["The band edges are the crystal's own, and leave out the face's states in the gap.", "The cut leaves half of one plane on each side, and a face that ends in a whole plane can have very different values.", "The cut breaks 7.0 Sm–O (2.35 Å) and 3.5 Cu–O (1.80 Å) bonds per nm², for the two new faces together.", "The band edges leave out the 4f levels of Sm, which may really lie in the gap and set the ionisation energy or the affinity.", "The slab is bare and stoichiometric. A learned potential (PET-OMat) chose its cut and starting positions, from which r²SCAN relaxed it, with its middle held. A reconstruction may have been missed.", "The remaining notes are on the crystal's structure and ground state.", "Sm is calculated as trivalent, with its 4f electrons held in the core, so their moment and levels are left out. Its PAW file is pslibrary's, regenerated with an added f projector that was set by agreement with VASP.", "r²SCAN binds monovalent Cu in oxides too weakly against divalent Cu and the metal, by about 0.1 eV for each Cu atom in our test against measurement. So it makes Cu₂O unstable against CuO and Cu, though the real one is stable. Sm's empty 4f level may really lie below the conduction band, and narrow the gap.", "r²SCAN puts Cu's and Ag's filled d levels too high, so such a compound's gap is typically 0.8 to 1.5 eV too narrow, and can close."], "caution": "Some of these results are doubtful; see the notes after them.", "structure": {"cell": {"a": 3.664, "c": 17.006}, "sites": [["Sm", "3a", 0, 0, 0], ["Cu", "3b", 0, 0, 0.5], ["O", "6c", 0, 0, 0.3941]], "relaxed_in": "r²SCAN", "starting_structure": "a measured one from the Crystallography Open Database", "slab": {"atoms": 80, "thickness_A": 23.2, "surface_cell": {"a": 3.66, "b": 15.5, "gamma": 90.0}}}, "values": {"surface_energy_J_per_m2": 1.08, "ionisation_energy_eV": 4.46, "electron_affinity_eV": 1.68, "ionisation_energy_hse06_eV": 5.14, "electron_affinity_hse06_eV": 1.34, "gap_at_face_eV": 1.97, "filled_surface_states_above_valence_top_eV": 0.12, "empty_surface_states_below_conduction_bottom_eV": 0.69, "tensile_surface_stress_averaged_over_directions_N_per_m": 1.0, "outer_atoms_move_out_from_slab_middle_A": {"Cu": -1.09}}, "ground_state": {"method": "r²SCAN", "program": "our DFT code", "energy_above_hull_meV_per_atom": 35, "magnetic_order_without_4f_moments": "none"}, "notes_on_the_results": {"notes": ["Relaxing moves Cu atoms by up to 1.4 Å, so the values are of a face that has rearranged, and may no longer end as it was cut.", "Another cut of this face gives 1.1 J/m²."]}, "run_times": {"this_property": ["The learned potential PET-OMat, first guess at the structure, which DFT may not use (4 atoms): 9 s on 4 vCPUs (Intel Xeon).", "The learned potential PET-OMat, screening and relaxations of candidate slabs, 3 runs (at most 128 atoms): from 43 s (1 face) to 3.8 min (12 faces) on 16 vCPUs (AMD EPYC), summing to 6.0 min.", "Our DFT code, r²SCAN relaxation in a fixed cell, 8 runs (cell with vacuum): from 9 s (20 atoms, 15 k-points, 5 steps) to 71 s (80 atoms, 10 k-points, 6 steps) on 16 vCPUs (AMD EPYC), summing to 5.0 min.", "Our DFT code, r²SCAN single point, 7 runs: from 7 s (4 atoms, 216 k-points) to 33 s (28 atoms, 16 k-points, cell with vacuum) on 4 vCPUs (AMD EPYC), summing to 2.0 min.", "Our DFT code, r²SCAN single point, 8 runs (cell with vacuum): from 12 s (28 atoms, 24 k-points) to 70 s (80 atoms, 12 k-points) on 16 vCPUs (AMD EPYC), summing to 4.4 min.", "Our DFT code, r²SCAN single point with band energies, 4 runs (cell with vacuum): from 23 s (28 atoms, 24 k-points, bands at 26 k-points) to 1.7 min (80 atoms, 12 k-points, bands at 21 k-points) on 16 vCPUs (AMD EPYC), summing to 4.4 min.", "Our DFT code, r²SCAN single point with band energies, 2 runs (4 atoms, bands at 1 k-point): 7 s (108 k-points) and 8 s (196 k-points) on 4 vCPUs (AMD EPYC).", "Our DFT code, HSE06 single point with band energies (4 atoms, 196 k-points, bands at 3 k-points): 46 s on 16 vCPUs (AMD EPYC).", "Our DFT code, HSE06 single point, 4 runs (cell with vacuum): from 3.0 min (20 atoms, 8 k-points) to 93 min (56 atoms, 4 k-points) on 16 vCPUs (AMD EPYC), summing to 3.1 h.", "Together these used 55 vCPU-hours.", "These runs were for 4 cuts of its faces together."]}}